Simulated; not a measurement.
{"formula": "MgSi2B12", "space_group": "Pnma", "property": "point defect", "of": {"defect": "C on Si's site", "site": ["Si", "4c", 0.0817, 0.25, 0.8679]}, "method": {"name": "r²SCAN supercell at one k-point, searched from several starting structures in PBEsol, corrected for its size, and set against HSE06's band edges", "program": "VASP 6.6.1, with our DFT code for the band edges and the permittivity, and pydefect 0.10.1 for the correction"}, "notes": ["An electron that might trap itself beside it wasn't sought. Only the nearest neighbours are listed, so longer bonds may be left out. HSE06 often makes so wide a gap too narrow, by a few tenths of an eV or, in the widest, by over 2 eV, so levels may lie further from one edge or both than is given, and one just inside the true gap may be missed. The edges' error also passes into the formation energies of charged states, and of those with a shallow or localised carrier.", "The remaining notes are on the crystal's structure and ground state.", "The gap in r²SCAN is typically 20 to 30% too narrow, by our tests."], "caution": "Some of these results are doubtful; see the notes after them.", "values": {"host_band_gap_eV": 2.64, "stable_charges": [0], "transition_levels": [], "formation_energy_with_fermi_level_at_valence_band_top_eV": {"0": 1.76, "-1": 5.37}, "formation_energy_with_fermi_level_in_mid_gap_eV": 1.76, "growth_for_these_energies": {"favours_the_defect": "most", "chemical_potentials_from_elements_at_0_K_eV": {"C": -0.53, "Si": -0.07}, "in_equilibrium_with": ["solid SiC from the Materials Project", "solid Mg₂B₂₄C from the Materials Project"]}}, "structure": {"cell": {"a": 11.003, "b": 6.113, "c": 8.377}, "sites": [["Mg", "4c", 0.0709, 0.25, 0.1589], ["Si", "4c", 0.0817, 0.25, 0.8679], ["Si", "4c", 0.4155, 0.25, 0.1012], ["B", "4c", 0.1007, 0.25, 0.4454], ["B", "4c", 0.1534, 0.25, 0.6487], ["B", "4c", 0.3526, 0.25, 0.3454], ["B", "4c", 0.403, 0.25, 0.5569], ["B", "8d", 0.1693, 0.5148, 0.9668], ["B", "8d", 0.1728, 0.017, 0.5301], ["B", "8d", 0.2082, 0.5919, 0.1662], ["B", "8d", 0.213, 0.091, 0.3335]], "relaxed_in": "r²SCAN", "starting_structure": "a measured one from the Crystallography Open Database"}, "ground_state": {"method": "r²SCAN", "program": "our DFT code", "energy_above_hull_meV_per_atom": 0, "magnetic_order": "none"}, "notes_on_the_results": {"notes": ["Charges from +2 to −2 were calculated, in a supercell of 120 atoms whose images lie 10.4 Å apart. There, at one mean-value k-point, away from Γ, VASP relaxed 17 defect structures with PBEsol, and then, with r²SCAN, the best at each charge that the defect held. A relaxation stops, often at its first step in the second functional, once it is predicted to gain under 4 meV more in the first or 8 meV in the second, and that gain is counted. One that runs out of steps may have up to 50 meV left. The size correction (after Kumagai and Oba) uses a static permittivity of 9.2 to 11.9 by axis. Of two sites it is on the one that is lowest at a charge of 0, by 0.52 eV in PBEsol. Its other charges were started only there, and on another site its levels may differ.", "Aligned by the mean electrostatic potential, HSE06's valence-band top lies 0.44 eV below r²SCAN's, and its conduction-band bottom 0.08 eV above r²SCAN's, whose gap is 2.11 eV with the supercell's settings. Unless it is said below, a deep level stays put while those edges move, so its depth changes by that edge's shift.", "The defect is neutral at every Fermi level, with no level in the gap.", "At a charge of 0, it has 4 B at 1.78 to 1.90 Å, where Si had 4 B at 2.00 to 2.06 Å.", "With the Fermi level at the valence-band top, the formation energy is 8.57 eV at a charge of −2. By these runs that charge is never stable, and in a larger cell the defect may not keep it."], "on_the_method": {"known_error": "This sort of defect wasn't checked systematically, but donors' levels deeper than 0.1 eV were 0.4 eV from measured ones on average, and anion vacancies' 0.6 eV; formation energies were 0.5 eV off for Schottky and Frenkel pairs, nearly all in halides, and a like calculation of neutral oxygen vacancies was 0.8 eV off."}}, "run_times": {"this_property": ["Our DFT code, r²SCAN single point (60 atoms, 16 k-points): 11 s on 4 vCPUs (AMD EPYC).", "Our DFT code, HSE06 single point with band energies (60 atoms, 16 k-points, bands at 4 k-points): 3.1 min on 32 vCPUs (AMD EPYC).", "Our DFT code, r²SCAN single point with band energies (60 atoms, 54 k-points, bands at 4 k-points): 25 s on 16 vCPUs (Intel Xeon).", "Our DFT code, r²SCAN DFPT Γ-point phonons, permittivity and Born charges with their ground state (60 atoms, 36 k-points, further k-points of its own for the field's response): 2.7 min on 16 vCPUs (Intel Xeon).", "pydefect, finite-size charge corrections, 15 runs: 3 to 5 s each on 4 vCPUs, summing to 51 s.", "Its runs, timed or not, include those on the perfect crystal, and any on an element, but not those behind its hull of competing phases."]}}